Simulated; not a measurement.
{"formula": "Ge3Te2Se", "space_group": "P-3m1", "property": "infrared spectrum", "method": {"name": "r²SCAN+rVV10, from the harmonic vibrations at Γ and the Born charges, with the response to a field in r²SCAN", "program": "dft", "known_error": "In our tests of r²SCAN on 200 measured infrared and Raman lines of 41 crystals, half of the frequencies were within 1.6% and nine in ten within 7%, soft ones worst, but no intensity was compared with a measurement."}, "notes": ["By symmetry, the optical modes are 2A1g + 2Eg, seen in Raman spectra alone; and 3A2u + 3Eu, seen in infrared spectra alone.", "The lines are at their harmonic, transverse frequencies, and a negative one is imaginary. Stability away from Γ wasn't calculated. Intensities are areas, averaged over directions and for a mole of the formula as it's written. A relative one has the largest as 100, and is null where symmetry forbids the line. Brackets give the direction of the field that is absorbed. Only the main shares of the kinetic energy are given.", "The remaining notes are on the crystal's structure and ground state.", "With spin–orbit coupling a gap in r²SCAN+rVV10 is usually too narrow, so it needn't be nearer the real one than the gap without."], "caution": "Some of these results are doubtful; see the notes after them.", "structure": {"cell": {"a": 4.118, "c": 10.044}, "sites": [["Ge", "1a", 0, 0, 0], ["Ge", "2d", "1/3", "2/3", 0.3473], ["Te", "2d", "1/3", "2/3", 0.8261], ["Se", "1b", 0, 0, 0.5]], "relaxed_in": "r²SCAN+rVV10", "starting_structure": "a calculated one from the Materials Project"}, "values": {"infrared_active_lines": 6, "strongest_line_cm-1": null}, "ground_state": {"method": "r²SCAN+rVV10", "program": "dft", "energy_above_hull_meV_per_atom": 64, "magnetic_order": "none"}, "notes_on_the_results": {"notes": ["In r²SCAN+rVV10 the least direct gap is only 0.15 eV, under our limit of 0.3 eV, below which the response to a field may not be converged. So the spectrum's numbers are only as calculated, and the instability is unsure too. None but the number of lines counts as a value.", "The mode at 111i cm⁻¹ would give the strongest line if its frequency were real.", "The Born charges, as means over directions and each element's atoms, are 9.43 for Ge, −9.00 for Te and −10.29 for Se.", "An imaginary frequency means that in r²SCAN+rVV10 the crystal would distort along that vibration. Moving the atoms along the vibration at 111i cm⁻¹ would lower the space group to Cm or C2, or further, depending on how its components are combined.", "Spin–orbit coupling closes the gap in r²SCAN+rVV10, so these values, which leave it out, may be far off.", "The remaining notes are on the crystal's structure and ground state.", "Another structure of this formula, one from OQMD in space group P3m1, lies 19 meV per atom below the crystal.", "In r²SCAN+rVV10, a gap as narrow as this crystal's is often half the real one, or less."]}, "run_times": {"this_property": ["r²SCAN+rVV10 finite-difference Γ-point phonons with their ground state (6 atoms, 243 k-points): 2.0 min on 4 vCPUs (Intel Xeon Platinum 8488C).", "r²SCAN DFPT permittivity and Born charges with their ground state (6 atoms, 243 k-points, 1,125-point k-mesh for the density and further k-points of its own for the field's response): 60 min on 4 vCPUs (Intel Xeon Platinum 8175M).", "Together these used 4.1 vCPU-hours."]}}